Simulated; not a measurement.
{"formula": "AgIr(SO4)2", "space_group": "C2/m", "property": "point defect", "of": {"defect": "N on O's site", "site": ["O", "8j", 0.0209, 0.2643, 0.2932]}, "method": {"name": "HSE06 supercell at one k-point, with the atoms held where r²SCAN left them after a search in PBEsol, and corrected for its size", "program": "VASP 6.6.1, with our DFT code for the band gap and the permittivities, and pydefect 0.10.1 for the correction"}, "notes": ["VASP then ran HSE06 on four of the defect's structures and on the perfect cell, with the atoms held. Those are the states that were stable in r²SCAN or might become so, and the hybrid hasn't tested any other charge. The valence-band top is the perfect cell's highest level, moved by r²SCAN's step from its k-point to the true top, and the gap of 3.6 eV is HSE06's by our DFT code. These values leave out spin–orbit coupling, which hardly changes the ground state's gap.", "Only the nearest neighbours are listed, so longer bonds may be left out.", "In such a compound of Ir, HSE06's gap may be too wide as well as too narrow, and the levels' depths err with it.", "The remaining notes are on the crystal's structure and ground state.", "r²SCAN puts Cu's and Ag's filled d levels too high, so such a compound's gap is typically 0.8 to 1.5 eV too narrow, and can close."], "caution": "Some of these results are doubtful; see the notes after them.", "values": {"host_band_gap_eV": 3.62, "stable_charges": [0, -1], "transition_levels": [{"charges": "0/-1", "above_valence_band_eV": 1.69, "below_conduction_band_eV": 1.93}]}, "structure": {"cell": {"a": 7.971, "b": 5.164, "c": 7.334, "beta": 93.21}, "sites": [["Ag", "2a", 0, 0, 0], ["Ir", "2c", 0, 0, 0.5], ["S", "4i", 0.3666, 0, 0.7143], ["O", "4i", 0.2544, 0, 0.5464], ["O", "4i", 0.2884, 0, 0.8865], ["O", "8j", 0.0209, 0.2643, 0.2932]], "relaxed_in": "r²SCAN", "starting_structure": "a calculated one, made by putting other elements into a structure from the Materials Project or the Crystallography Open Database and relaxing it with the learned potential PET-OMat"}, "ground_state": {"method": "r²SCAN", "program": "our DFT code", "energy_above_hull_meV_per_atom": 0, "magnetic_order": "none"}, "notes_on_the_results": {"notes": ["Charges from +1 to −1 were calculated, in a supercell of 96 atoms whose images lie 10.5 Å apart. There, at one mean-value k-point, away from Γ, VASP relaxed eleven defect structures with PBEsol, and then, with r²SCAN, the best at each charge that the defect held. A relaxation stops, often at its first step in the second functional, once it is predicted to gain under 4 meV more in the first or 8 meV in the second, and that gain is counted. One that runs out of steps may have up to 50 meV left. The size correction (after Kumagai and Oba) uses a static permittivity of 5.0 to 9.9 by axis. Of three sites it is on the one that is lowest at a charge of −1, by 0.56 and 0.88 eV in PBEsol. Its other charges were started only there, and on another site its levels may differ.", "As the Fermi level rises through the gap, the defect's charge goes from 0 to −1. (0/−1) lies 1.69 eV above the valence-band top and 1.93 eV below the conduction-band bottom. No positive state was found to be stable in the gap (though the crossing (+1/0) lies only 0.25 eV inside the valence band).", "Counting from the valence-band top, the study from r²SCAN's energies, in the same gap, has (+1/0) at 0.52 eV; (0/−1) at 1.83 eV.", "At a charge of −1, it has 1 S at 1.52 Å, 1 Ir at 2.02 Å and 1 Ag at 2.20 Å, where O had 1 S at 1.51 Å and 1 Ir at 2.05 Å, and lies 0.4 Å off the site. At a charge of 0, with one unpaired electron and 79% of the atoms' spin on one N and one Ir, it has 1 S at 1.60 Å, 1 Ir at 1.93 Å and 1 Ag at 2.24 Å, where O had 1 S at 1.51 Å and 1 Ir at 2.05 Å.", "At a charge of +1, HSE06 leaves a force of 1.7 eV/Å, net of any in the perfect cell, on an atom of a localised state that misses being stable by 0.25 eV, so that state might gain up to some tenths of an eV by relaxing."], "on_the_method": {"known_error": "Only two deep acceptors' levels were checked, which were 0.06 and 0.13 eV deeper than measured."}}, "run_times": {"this_property": ["Our DFT code, r²SCAN single point (12 atoms, 64 k-points): 7 s on 4 vCPUs (Intel Xeon 6975P-C).", "Our DFT code, HSE06 single point with band energies (12 atoms, 64 k-points, bands at 3 k-points): 55 s on 16 vCPUs (Intel Xeon).", "Our DFT code, r²SCAN single point with band energies (12 atoms, 147 k-points, bands at 4 k-points): 7 s on 4 vCPUs (AMD EPYC 9R45).", "Our DFT code, r²SCAN DFPT Γ-point phonons, permittivity and Born charges with their ground state (12 atoms, 96 k-points, further k-points of its own for the field's response): 40 s on 16 vCPUs (AMD EPYC).", "pydefect, finite-size charge corrections, 18 runs: 2 to 3 s each on 4 vCPUs (Intel Xeon), summing to 42 s.", "Its runs, timed or not, include those on the perfect crystal, and the semilocal search for the defect's structures."]}}